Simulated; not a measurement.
{"material": "amorphous Sb₃₅Ge₇Se₅₈", "nominal_atomic_percent": {"Ge": 7.0, "Sb": 35.0, "Se": 58.0}, "how_its_cells_were_made": "A learned potential (a NEP) cooled 6 melts of about 100 atoms (starting temperature 1200 K) at 0.7 K/ps, under 0.3 GPa, and another, PET-MAD, annealed them. VASP, in r²SCAN+rVV10 without spin, then relaxed each glass's atoms and volume at 0 K. The melts were cooled under a load, which was chosen to bring six trial glasses near their measured densities. So fast a quench leaves more disorder than a real glass has, and the composition may really crystallise or unmix.", "cell": "Number 5 of 6. One cell's values scatter about the glass's.", "atoms_in_the_cell": {"Ge": 7, "Sb": 34, "Se": 57}, "structure": {"method": "A learned potential's quench, last relaxed in r²SCAN+rVV10 by our DFT code.", "cubic_cell_side_angstrom": 14.508, "positions_angstrom": {"Ge": [[11.85, 1.41, 1.56], [4.12, 13.24, 2.99], [6.38, 1.08, 7.7], [13.97, 12.66, 11.37], [7.59, 9.32, 8.69], [9.51, 2.24, 6.02], [2.44, 8.08, 1.22]], "Sb": [[0.32, 8.62, 9.68], [0.37, 11.21, 2.24], [8.65, 3.39, 10.06], [10.32, 5.19, 13.98], [0.59, 4.92, 0.99], [14.36, 1.2, 8.78], [0.26, 10.41, 6.17], [11.69, 12.6, 3.37], [1.57, 11.97, 14.2], [2.91, 12.97, 6.37], [8.83, 8.38, 1.89], [4.12, 10.91, 8.65], [8.45, 11.88, 0.02], [8.59, 4.93, 3.9], [8.39, 1.02, 11.78], [5.59, 1.86, 13.67], [11.25, 6.01, 10.16], [6.59, 8.01, 5.63], [0.87, 4.87, 8.52], [3.47, 3.22, 5.86], [2.52, 1.82, 1.64], [10.88, 14.42, 12.79], [6.82, 10.9, 10.89], [4.35, 6.63, 9.19], [10.37, 10.15, 5.95], [10.69, 11.61, 9.47], [8.95, 9.17, 12.02], [2.93, 8.83, 12.21], [13.27, 2.45, 4.45], [2.18, 1.05, 11.74], [13.63, 7.21, 13.21], [7.94, 13.87, 4.51], [3.97, 2.63, 10.02], [5.32, 6.65, 2.22]], "Se": [[6.46, 13.42, 2.42], [13.85, 0.62, 2.66], [2.64, 6.12, 14.42], [14.45, 13.89, 13.5], [8.12, 2.22, 14.08], [3.88, 9.58, 0.08], [8.26, 12.57, 9.54], [10.86, 12.46, 6.97], [5.99, 13.74, 6.29], [7.85, 1.98, 4.35], [4.83, 3.05, 1.33], [7.17, 6.99, 8.13], [8.78, 1.14, 8.06], [10.15, 14.32, 1.94], [3.19, 7.61, 3.4], [7.47, 9.43, 14.25], [2.23, 1.58, 7.47], [11.7, 3.53, 2.68], [2.05, 5.87, 10.57], [10.4, 11.16, 12.82], [7.37, 10.39, 6.5], [11.4, 7.51, 0.03], [6.43, 8.98, 2.85], [0.31, 12.98, 5.97], [13.65, 6.82, 8.15], [12.75, 5.04, 12.04], [5.18, 7.92, 11.36], [12.92, 8.96, 11.45], [5.45, 3.75, 11.88], [9.68, 4.54, 6.27], [1.34, 13.82, 9.83], [11.5, 0.96, 5.74], [8.15, 6.03, 0.9], [5.95, 5.22, 4.33], [3.63, 11.36, 4.37], [0.88, 2.91, 14.05], [12.77, 9.89, 4.62], [3.16, 0.6, 4.08], [2.75, 11.13, 10.91], [1.7, 3.84, 3.14], [11.94, 2.07, 13.82], [6.72, 12.84, 13.02], [13.65, 10.61, 8.5], [0.18, 8.73, 1.43], [9.53, 11.12, 3.63], [11.16, 3.54, 9.31], [3.64, 13.32, 0.61], [8.98, 5.63, 11.7], [12.58, 11.59, 1.17], [9.04, 7.41, 4.74], [5.8, 3.32, 7.21], [3.31, 8.61, 7.77], [10.01, 9.07, 9.02], [0.24, 2.57, 10.92], [2.59, 5.57, 6.66], [5.31, 0.41, 9.69], [12.15, 14.28, 10.52]]}}, "density": {"method": "The volume that VASP's r²SCAN+rVV10 gave after the learned potential's quench.", "known_error": "It was about 4% under the measured density in 32 chalcogenide glasses and films.", "g_per_cm3": 4.97}, "thermal_conductivity": {"method": "Calculated by the harmonic theory of Allen and Feldman, in r²SCAN+rVV10 without spin, by our plane-wave PAW DFT code. That relaxed the cell's atoms again at its volume, to 0.003 eV/Å, and found its force constants by perturbation theory, at 300 eV and Γ. They were interpolated to 4×4×4 wavevectors, with the long-ranged forces of the Born charges. A mode's diffusivity sums its couplings to the others by the heat flux, and we gave that sum's delta function a Gaussian's standard deviation of 0.34 meV, which is four spacings of the lower half of the modes. The modes have Bose–Einstein statistics, and the structure is frozen at every temperature. Anharmonicity, the long free paths of sound waves, any electrons' heat and a film's interfaces are left out.", "known_error": "It usually reads low, and it failed its check on changes. For about 35 chalcogenide glasses and films at room temperature, it gave a median of about 0.75 of the measured value, and 0.6 to 1.15 for eight in ten. Most bulk selenides read about 0.7, as did Ge₂Sb₂Te₅, the best-measured film, while one laboratory's films and two Te-rich glasses mostly read high. It followed the changes among bulk Ge–Ga–Se glasses, but among like tellurides it did worse than assuming none. Other temperatures are unchecked, and many such glasses soften or crystallise below 600 K.", "at_300_k_w_per_m_k": 0.161, "along_x_y_and_z_at_300_k_w_per_m_k": [0.152, 0.155, 0.175], "by_temperature_w_per_m_k": {"100 K": 0.144, "150 K": 0.154, "200 K": 0.158, "250 K": 0.16, "300 K": 0.161, "400 K": 0.162, "500 K": 0.162, "600 K": 0.163}}, "dielectric_response": {"method": "Perturbation theory in r²SCAN+rVV10 by our DFT code, on one shifted k-point, with the ions' part from the harmonic modes at Γ. One soft mode can dominate that part in a cell.", "known_error": "These weren't checked against measurements, and defect levels in a quenched cell's gap can inflate them. In 99 chalcogenide cells the electronic constant was a median 6% above that of a method in VASP, and the static one 9%. In this cell, the program warned that the k-points may be too few for this response.", "electronic_dielectric_constant": 10.2, "static_dielectric_constant": 24.0, "mean_born_charges_e": {"Ge": 2.44, "Sb": 2.78, "Se": -1.96}}, "run_times": ["r²SCAN+rVV10 relaxation, perturbation theory with a field and Allen–Feldman sums in our DFT code (98 atoms): 1,131 s on 16 vCPUs (AMD EPYC)."]}